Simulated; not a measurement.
{"property": "binding of a point defect to a dislocation", "host": "BAs", "host_structure": "zinc-blende", "dislocation": "30° Shockley partial", "burgers_vector": "1/6⟨112⟩, 1.95 Å long", "line": "⟨110⟩", "glide_plane": "{111}", "core": "As core", "form": "glide set, with its core atoms paired along the line", "defect": "N in place of As", "series": ["Substitutes for As, and its vacancy, at the 30° Shockley partial (As core) in BAs, by defect", "N in place of As at the dislocations of BAs, by dislocation"], "definition": "The defect's energy in the perfect crystal less that at its best place found at the core, each over the same cell without it, so that a positive value means attraction. The defect is defined by the atoms added and removed, and may take any shape. The main value has the Fermi level at the middle of each method's own gap, and on each side the charge that HSE06 makes stable there, among those found. The cores' own bands keep their filling.", "cell": "A periodic cell of 576 atoms, 13.5 Å long along the line, has two straight dislocations of opposite sign, joined by a ribbon of intrinsic stacking fault. Each lies 16 Å from the nearest other, and the cell was strained to cancel its mean stress, except along the line. The two cores are chemically unlike, and can carry opposite charges, which shifts each one's electrostatic potential. One dislocation takes the defect.", "method": "Plane-wave PAW DFT in our DFT code, at 0 K, with no vibrations or spin–orbit coupling. Every run has a cutoff of 330 eV (the middle of its fade, and below the program's default for many elements), with our DFT code's larger frozen core for As, and Gaussian smearing of 0.01 eV. r²SCAN relaxed the structures, at its own lattice. The values in HSE06 and a dielectric-dependent r²SCAN hybrid (10.7% exact exchange, which is 1/ε∞ in r²SCAN) are single points on those. Each supercell's energy follows our DFT code's search for lower electronic states, magnetic ones included. The reference is a perfect supercell of 576 atoms with the same length along the line. Forces are under 0.02 eV/Å, at the k-point (¼, ¼, ¼). Charged cells have Kumagai and Oba's correction, with r²SCAN's static permittivity (a mean of 9.4), and the two cells are aligned by the potential at the atoms farthest from the cores. A charge counts only where our own test finds its carriers bound to the defect, and not spread through the cell or along a core. A carrier that only a hybrid's own relaxation would trap is missed.", "search": "At the core the learned potential PET-MAD made 62 relaxations, from unlike sites and from random leaps. At each charge of the main search another learned potential relaxed 42 starts. DFT relaxed 22 structures: the lowest of those and some sites picked for their strain or bonding, and at other charges its own lowest and some with a bond opened. The perfect crystal was searched likewise, with 8 in DFT.", "known_errors": "This kind of calculation missed its small check against measurements. In Si, r²SCAN binds neutral O 44% and neutral B 90% more strongly than measured, and neutral Au 53% more weakly, though measurements average over sites. A weaker check of sites, mostly against images of nitride alloys, passed with 9 of 10: in eight cases in GaN, AlN and diamond (four from one experiment) r²SCAN puts the solute on the observed side of the core, as its size alone would, and in GaN it picks the dislocation that gathers more Al, but not the one that gathers more Mg. Binding energies in other hosts, and the charge levels, are unchecked. In 15 repeats, a cell with 1.8 times the atoms changed r²SCAN's binding by 0.025 eV (3%) on average, and by up to 0.08 eV (20%) for a charged dopant in GaAs. In 5, a longer line changed it by 0.016 eV (1%) on average. In 29 random cases, two searches from different seeds, one twice as wide and neither with exchanges of atoms, gave main values within 0.05 eV in 25. For a vacancy and an interstitial in SiC they differed by 0.6 and 0.7 eV (19 and 66%). In 6 cases the energy at some charge differed by over 0.1 eV, so the other charges and the levels are less sure. On 67 bindings in 14 semiconductors, r²SCAN in VASP differed by 0.024 eV (2%) on average, and at most by 0.18 eV (43%), for Cu in InP. That leaves out five in which VASP ended in another spin state, and those in which it gave no value. In 58 tests of r²SCAN, PBEsol and RPBE on small cells, these settings gave forces within 0.5% of those at 600 eV with the default cores.", "doubts": ["A charged defect's binding here includes the electrostatic potential of a charged line, which depends on the distance to the other core, and in a real crystal on its screening.", "Some of these results are doubtful; see the notes after them."], "charge": {"at_the_core": -2, "in_the_perfect_crystal": 0}, "binding_energy_eV": {"r²SCAN": 2.22, "HSE06": 2.02, "dielectric-dependent r²SCAN hybrid": 2.21}, "agreement": "All find attraction. They span 0.20 eV, or 9% of their mean size.", "by_charge": {"+2": {"r²SCAN at the core": "leaves holes in a band", "r²SCAN in the perfect crystal": "leaves holes in a band"}, "+1": {"r²SCAN at the core": "leaves holes in a band", "r²SCAN in the perfect crystal": "leaves holes in a band"}, "0": {"r²SCAN at the core": "4 B at 1.65–1.73 Å, 0.0 μB, and metastable, as freeing carriers to a band gains 0.42 eV", "r²SCAN in the perfect crystal": "4 B at 1.72 Å, 0.0 μB"}, "−1": {"r²SCAN at the core": "3 B at 1.53–1.55 Å, 1.0 μB", "r²SCAN in the perfect crystal": "3 B at 1.55 Å, 1.0 μB", "binding_eV": {"r²SCAN": 2.58, "HSE06": 2.63}}, "−2": {"r²SCAN at the core": "3 B at 1.53–1.55 Å, 0.0 μB", "r²SCAN in the perfect crystal": "leaves electrons in a band"}}, "charge_levels": {"about": "Transitions between the charges that count, in eV above the perfect crystal's valence edge, so with no shallow, hydrogen-like ones. HSE06 has only the charges that r²SCAN makes stable, or nearly so, in or near its gap, at the core or in the crystal. The core's are given only within the window in which the clean core stays neutral, as judged by the clean array's bands and by opening a bond to trap two carriers.", "r²SCAN": {"crystal's_gap": 1.4, "in_the_perfect_crystal": {"0/−1": 1.34}, "window": [0.11, 0.7], "at_the_core": {"−1/−2": 0.42}, "binding_eV_with_the_Fermi_level_at_the_window's_ends": [1.35, 2.22]}, "HSE06": {"crystal's_gap": 1.84, "in_the_perfect_crystal": {"0/−1": 1.78}, "window": [0.12, 1.16], "at_the_core": {"−1/−2": 0.67}, "binding_eV_with_the_Fermi_level_at_the_window's_ends": [0.97, 2.5]}}, "by_place": {"about": "r²SCAN's binding at each unlike place that it relaxed, with the charge 0 there and in the perfect crystal. It leaves out 4 where the defect didn't hold that charge or the other dislocation changed, which may be lower.", "columns": ["x from the core's middle (Å)", "y", "the clean site's volume (% over the crystal's)", "nearest atoms", "binding (eV)"], "rows": [[0.9, -3.6, -4.6, "4 B at 1.65–1.73 Å", 0.82], [-9.4, 7.7, 0.0, "4 B at 1.71–1.73 Å", -0.01, "between the dislocations"]]}, "structures_in_r²SCAN": {"about": "Of the main states. Atoms are given in Å from the guest, with z along the line, and at the core y normal to {111}. The crystal's nearest neighbours are 2.07 Å apart. A Löwdin charge depends on its basis, and suits only a comparison of the two places.", "clean_core": {"period_ang": 6.77, "in_6.77_ang_of_line": {"rings_of_3_4_5_or_7_atoms": {"5": 3}, "atoms_without_their_four_usual_neighbours": {"As bonded to 1 As and 3 B": 2}}, "shortest_and_longest_bonds_ang": {"B–As": [2.01, 2.19], "As–As": [2.6, 2.6]}, "least_and_greatest_bond_angle_deg": [93, 125]}, "at_the_core": {"ang_from_the_core's_middle": 0.9, "side": "the extra half-plane's (compressed)", "clean_site's_Voronoi_volume_percent_over_the_crystal's": 12.8, "clean_site's_neighbours": {"As": 1, "B": 3}, "electron's_potential_energy_at_the_clean_site_over_the_far_atoms'_eV": -0.55, "nearest_atoms": "3 B at 1.53–1.55 Å", "ang_off_its_site": 0.39, "host_atoms_that_moved_over_0.3_bonds": 1, "Lowdin_charge_e": -0.41, "moment_added_to_the_cell_muB": 0.0, "charge_correction_eV": 0.36, "atoms": ["N 0.00 0.00 0.00", "B -1.34 0.70 0.24", "B 1.35 0.68 -0.24", "B -0.02 -1.55 0.00", "As -2.64 0.19 -1.41", "As 2.65 0.18 1.41", "As 0.91 -2.51 1.65", "As -1.90 -2.51 0.13", "As 0.93 -2.51 -1.72", "As 1.47 2.84 -0.63", "As -1.44 2.88 0.64", "As -2.66 0.20 1.95", "As 2.67 0.20 -1.95", "B 1.71 0.88 3.12", "B -1.71 0.89 -3.12"]}, "in_the_perfect_crystal": {"nearest_atoms": "4 B at 1.72 Å", "ang_off_its_site": 0.0, "host_atoms_that_moved_over_0.3_bonds": 0, "Lowdin_charge_e": -0.29, "moment_added_to_the_cell_muB": 0.0, "relaxation_volume_from_the_cell's_pressure_ang3": -18.4, "atoms": ["N 0.00 0.00 0.00", "B 0.00 -1.72 0.00", "B 1.62 0.57 0.00", "B -0.81 0.57 1.41", "B -0.81 0.57 -1.41", "As 0.96 -2.68 1.66", "As 0.96 -2.68 -1.66", "As 2.85 -0.01 -1.66", "As 2.85 -0.01 1.66", "As -1.92 -2.68 0.00", "As 1.89 2.70 0.00", "As -0.94 2.70 -1.64", "As -0.94 2.70 1.64", "As -2.86 -0.01 -1.64", "As -2.86 -0.01 1.64", "As 0.01 -0.01 -3.31", "As 0.01 -0.01 3.31"]}}, "notes_on_the_results": {"doubts": ["In r²SCAN the clean cell would itself take up charge at that Fermi level, so the neutral line isn't the true reference there."]}, "run_times": ["r²SCAN relaxation of the host alone in the dipole's cell, with a search for lower electronic states, in our DFT code (576 atoms): 33 s on one H100.", "a search of a defect's sites and shapes, with the learned potential PET-MAD, 2 runs (576 atoms): 301 to 505 s each on 16 vCPUs (AMD EPYC).", "r²SCAN relaxation of the defect in the dipole's cell, with a search for lower electronic states, in our DFT code, 22 runs (576 atoms): 22 to 77 s each on one H100.", "relaxations with a learned potential, and not DFT, 10 runs (576 atoms): 3 to 9 s each on one shared H100.", "r²SCAN relaxation of the host after the guest has left, in the dipole's cell, with a search for lower electronic states, in our DFT code, 2 runs (576 atoms): 21 to 26 s each on one H100.", "HSE06 single point of the defect in the dipole's cell, with a search for lower electronic states, in our DFT code, 3 runs (576 atoms): 35 to 40 s each on one H100.", "HSE06 single point of the host alone in the dipole's cell, with a search for lower electronic states, in our DFT code (576 atoms): 39 s on one H100.", "r²SCAN relaxation of carriers that the clean core traps, in the dipole's cell, with a search for lower electronic states, in our DFT code, 2 runs (576 atoms): 25 to 28 s each on one H100.", "HSE06 single point of carriers that the clean core traps, in the dipole's cell, with a search for lower electronic states, in our DFT code (576 atoms): 38 s on one H100.", "dielectric-dependent r²SCAN hybrid single point of the defect in the dipole's cell, with a search for lower electronic states, in our DFT code (576 atoms): 48 s on one H100.", "dielectric-dependent r²SCAN hybrid single point of the host alone in the dipole's cell, with a search for lower electronic states, in our DFT code (576 atoms): 48 s on one H100.", "r²SCAN relaxation of the host alone in the perfect supercell, with a search for lower electronic states, in our DFT code (576 atoms): 20 s on one H100.", "r²SCAN relaxation of the defect in the perfect supercell, with a search for lower electronic states, in our DFT code, 8 runs (576 atoms): 25 to 90 s each on one H100.", "HSE06 single point of the defect in the perfect supercell, with a search for lower electronic states, in our DFT code, 2 runs (576 atoms): 37 to 39 s each on one H100.", "HSE06 single point of the host alone in the perfect supercell, with a search for lower electronic states, in our DFT code (576 atoms): 38 s on one H100.", "dielectric-dependent r²SCAN hybrid single point of the defect in the perfect supercell, with a search for lower electronic states, in our DFT code (576 atoms): 46 s on one H100.", "dielectric-dependent r²SCAN hybrid single point of the host alone in the perfect supercell, with a search for lower electronic states, in our DFT code (576 atoms): 47 s on one H100."]}